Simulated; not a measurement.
{"formula": "AuAsSe", "space_group": "P2_1/c", "property": "band gap", "method": {"name": "HSE06, without phonons or spin–orbit coupling, but for the values that name the coupling", "program": "dft", "known_error": "In our tests on 27 semiconductors to which it gave under 1 eV, HSE06 missed the measured gap by 0.2 eV on average."}, "notes": ["HSE06's band edges were sought on its k-mesh, at points where the ground state's bands lie at or near their edges, and where its own levels pointed to a narrower gap. So a place that symmetry doesn't fix is usually taken from those bands, and is only rough.", "The change that spin–orbit coupling makes to the gap is from HSE06 made self-consistent with it.", "Coordinates of k are in the reciprocal axes of the conventional cell.", "The remaining notes are on the crystal's structure and ground state.", "The crystal lies 21 meV per atom above another structure of this formula, one from our own calculations in space group Pbca."], "structure": {"cell": {"a": 5.953, "b": 5.761, "c": 8.699, "beta": 109.8}, "sites": [["Au", "4e", 0.241, 0.0111, 0.2474], ["As", "4e", 0.1863, 0.0969, 0.8501], ["Se", "4e", 0.312, 0.608, 0.1516]], "relaxed_in": "r²SCAN+rVV10", "starting_structure": "a calculated one from the Alexandria database"}, "values": {"band_gap_eV": 0.94, "gap_type": "indirect", "valence_top_at": "near k = (0.4, 0, 0.02)", "conduction_bottom_at": "near k = (0.5, 0.3, 0)", "least_direct_gap_eV": 1.22, "least_direct_gap_at": "near k = (0.4, 0.3, 0.1)", "band_gap_with_spin_orbit_eV": 0.98, "least_direct_gap_with_spin_orbit_eV": 1.23}, "ground_state": {"method": "r²SCAN+rVV10", "program": "dft", "energy_above_hull_meV_per_atom": 21, "band_gap_eV": 0.67, "band_gap_with_spin_orbit_eV": 0.7, "magnetic_order": "none"}, "run_times": {"this_property": ["HSE06 single point with band energies, 2 runs (12 atoms): 16 s (12 k-points, bands at 3 k-points) and 1.8 min (75 k-points, bands at 11 k-points) on 16 vCPUs.", "HSE06+SOC single point with band energies (12 atoms, 12 k-points, bands at 3 k-points): 58 s on 32 vCPUs (AMD EPYC).", "Together these used 64 vCPU-minutes."]}}